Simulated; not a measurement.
{"formula": "WSF4", "space_group": "Pca2_1", "property": "effective masses", "method": {"name": "r²SCAN+U+rVV10 without spin–orbit coupling or phonons, as the bare bands' conductivity masses, averaged over each edge's carriers at 300 K", "program": "The DFT code and BoltzTraP2 26.3.1"}, "notes": ["A carrier's mass is the harmonic mean over directions.", "The distance to the next band is the least at one k-point, among the states within 0.1 eV of the edge.", "A density-of-states mass gives the effective density of states at 300 K, and can lie under the conductivity mass where a band isn't parabolic.", "Spin–orbit coupling on its heavy atoms can change the masses markedly.", "Coordinates of k are in the reciprocal axes of the conventional cell.", "The remaining notes are on the crystal's structure and ground state.", "In our tests on five chlorides and bromides, the gap in r²SCAN with a U was up to 1.5 eV too narrow. We have tested no fluoride, whose gap may be several eV too narrow.", "With spin–orbit coupling a gap in r²SCAN+U+rVV10 is usually too narrow, so it needn't be nearer the real one than the gap without."], "caution": "Some of these results are doubtful; see the notes after them.", "values": {"electron_mass_mₑ": 14, "electron_masses_by_direction_mₑ": {"along a": 12, "along c": 14, "along b": 18}, "electron_density_of_states_mass_mₑ": 10, "effective_density_of_conduction_states_at_300_K_per_cm3": 8.4e+20, "conduction_bottom_at": "zone-boundary point k = (0, 0.5, 0)", "distance_to_the_next_conduction_band_eV": 0.0, "hole_mass_mₑ": 17, "hole_masses_by_direction_mₑ": {"along b": 9.7, "along c": 25, "along a": 27}, "hole_density_of_states_mass_mₑ": 9.8, "effective_density_of_valence_states_at_300_K_per_cm3": 7.8e+20, "valence_top_at": "zone-boundary point k = (0, 0.5, 0)", "distance_to_the_next_valence_band_eV": 0.0}, "structure": {"cell": {"a": 16.802, "b": 5.161, "c": 9.564}, "sites": [["W", "4a", 0.1241, 0.1512, 0], ["W", "4a", 0.1547, 0.4625, 0.3911], ["S", "4a", 0.0184, 0.026, 0.0934], ["S", "4a", 0.1397, 0.562, 0.6015], ["F", "4a", 0.0629, 0.5899, 0.3104], ["F", "4a", 0.0985, 0.4805, 0.9366], ["F", "4a", 0.1115, 0.1318, 0.3836], ["F", "4a", 0.115, 0.0263, 0.8203], ["F", "4a", 0.1731, 0.3351, 0.1541], ["F", "4a", 0.2128, 0.7325, 0.3174], ["F", "4a", 0.1948, 0.8905, 0.0449], ["F", "4a", 0.2442, 0.2868, 0.898]], "relaxed_in": "r²SCAN+U+rVV10 (U = 3 eV on W)", "starting_structure": "a measured one from the Crystallography Open Database"}, "ground_state": {"method": "r²SCAN+U+rVV10", "program": "dft", "energy_above_hull_meV_per_atom": 45, "magnetic_order": "none"}, "notes_on_the_results": {"notes": ["The remaining notes are on the crystal's structure and ground state.", "Its volume ends 6% smaller and its cell's b ends 6% shorter than in the measured structure from which it began. The calculation leaves out thermal and zero-point expansion.", "The ground state's band edges weren't searched for again with spin–orbit coupling, so its gap with that may be too wide."], "on_the_method": {"known_error": "We have no test on bands as narrow as its electrons' and holes', whose masses depend strongly on the functional and the U, and whose real carriers often hop as small polarons."}}, "run_times": {"this_property": ["r²SCAN+U+rVV10 single point with band energies, 6 runs (48 atoms, 60 k-points): from 34 s (bands at 1 k-point) to 8.6 min (bands at 320 k-points) on 16 vCPUs (AMD EPYC), summing to 20 min.", "BoltzTraP2, band interpolation and Boltzmann transport (48 atoms, 28 bands, 139 irreducible k-points): 6 s on 4 vCPUs (AMD EPYC).", "Together these used 5.5 vCPU-hours."]}}